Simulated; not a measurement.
{"formula": "Y2Nb4Al3C3", "space_group": "C2/c", "property": "Bader charges", "method": {"name": "r²SCAN, with Bader's analysis of the density", "program": "our DFT code", "known_error": "In our tests on over 100 crystals, our DFT code's and VASP's mean charges of an element differed by 0.01 e in the median, and by about 0.3 e at most, in perchlorates, where our DFT code's match a calculation with all the electrons."}, "notes": ["Sites are numbered by element in the order of the structure's list, and are given only where an element's atoms differ by 0.05 e or more.", "A Bader charge is not an oxidation state: in a salt it's usually smaller, and in an alloy it also counts how the atoms share the space.", "Our own script averages the atoms' charges, and gives any maximum of the density on a bond between two like atoms of a non-metal or metalloid to those atoms.", "Electrons between the atoms, as in an electride, count as an atom's unless the density has a maximum there."], "caution": "The crystal's structure or ground state is in some doubt; see the notes after the results.", "values": {"mean_charges_e": {"Y": 1.65, "Nb": 1.09, "Al": -0.67, "C": -1.89}, "charges_of_unlike_sites_e": {"C1": -1.93, "C2": -1.87}, "mean_basin_volumes_Å3": {"Y": 15.1, "Nb": 15.2, "Al": 21.7, "C": 12.9}}, "structure": {"cell": {"a": 9.773, "b": 5.631, "c": 14.52, "beta": 103.37}, "sites": [["Y", "8f", 0.041, 0.0803, 0.8857], ["Nb", "8f", 0.1106, 0.4051, 0.079], ["Nb", "8f", 0.2289, 0.4217, 0.421], ["Al", "4e", 0, 0.4239, 0.25], ["Al", "8f", 0.247, 0.1604, 0.2518], ["C", "4c", 0.25, 0.25, 0], ["C", "8f", 0.0869, 0.2613, 0.4999]], "relaxed_in": "r²SCAN", "starting_structure": "a calculated one from the Open Quantum Materials Database"}, "ground_state": {"method": "r²SCAN", "program": "our DFT code", "energy_above_hull_meV_per_atom": 0, "magnetic_order": "ferromagnetic", "kind_of_order_is_decided_in_this_method": false}, "notes_on_the_results": {"notes": ["The remaining notes are on the crystal's structure and ground state.", "The magnetic order is undecided, since the lowest states are too close to rank with confidence. DFT often gives a metal weak moments that the real one lacks, so this one's may not be real."]}, "run_times": {"this_property": ["Our DFT code, r²SCAN single point with Bader charges (24 atoms, 243 k-points, spin-polarised): 1.8 min on 16 vCPUs (AMD EPYC)."]}}